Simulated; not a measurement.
{"fragment": "AlH(CH3)2", "formula": "AlC2H7", "covered_by": "Ir*, 16 in the cell, or 15.6 a nm²", "face": "IrAl(110)", "about": "Part of a network of reactions for the thermal atomic layer deposition of IrAl on itself. The slab was cut from the crystal at rev-vdW-DF2's lattice (a = 3.006 Å), and is 6.5 Å thick, with its lowest 50% of atoms held and Al and Ir outermost. In rev-vdW-DF2 it had the lowest surface energy, by only 1 to 3%, of 8 endings of 5 low-index faces that aren't polar, each in its smallest cell, at chemical potentials midway between those of the film's equilibria with its two neighbouring solids. In rev-vdW-DF2's tests of this slab with Cl, CO and an adatom, a finer k-mesh than the energies' moved an energy of adsorption by up to 0.04 eV (2.2%), a wider cell (where the site was the same) by 0.02 eV (1.0%), and more held layers by 0.08 eV (4.1%), where the percentages are of those energies' mean size.", "method": "Plane-wave PAW DFT in our DFT code. rev-vdW-DF2 made the structures and vibrations, from starts that learned potentials proposed, and r²SCAN+rVV10, optB88-vdW and RPBE are single points on those structures. optB88-vdW is close kin to rev-vdW-DF2, so their agreement shows little. RPBE has no dispersion, so it binds large fragments too weakly, to the slab and to each other. A star marks what is adsorbed. Energies are electronic, with no zero-point energy unless they say so. PET-MAD ran with D3 dispersion. The slab is Al32Ir32, with its lowest 32 atoms held, in a cell of 1.02 nm² by 27.5 Å, with a dipole correction. Its k-mesh is 2×2 shifted for structures and 3×3 for energies, which are extrapolated from a Gaussian smearing of 0.2 eV. Each energy had a search for lower electronic states. rev-vdW-DF2's also tested for a magnet, and the other methods have spin only where it found one. In a bond or a structure the slab's atoms are marked (s) and the layer's (l), and z is from the slab's highest atom under the layer alone. Atoms count as bonded within 1.22 times the sum of their covalent radii plus 0.1 Å, and hollows of different stacking aren't told apart. Wavenumbers are with the slab held still, so by the reduced mass the stretch of a bond to one of its atoms is too low, by up to about half where that atom is much the lighter. The layer is held still too, so the stretch of a heavy atom's bond to one of its light atoms can be several times too low. The layer serves as the surface. Its atoms stay near their places in the lowest arrangement found in which all touch the slab, and none of the slab's moves by over about 1.8 Å. Each energy is taken against that layer alone. Whatever the equation names is added to the whole layer. Whether such a layer would form, or last at a process's temperature, isn't tested here.", "the_layer_alone_in_rev-vdW-DF2": {"copies_by_their_bonds": {"Ir to 1 Al and 2 Ir": 4, "Ir to 2 Al and 2 Ir": 4, "Ir to 2 Al and 1 Ir": 4, "Ir to 1 Al and 1 Ir": 4}, "contacts_of_bonding_length_between_copies": {"Ir–Ir": 44}}, "known_errors": ["Against 9 binding energies of H, O and small molecules on Ru, Rh and Ir, derived from measurements, the mean absolute error was 0.33 eV (29% of the mean size) in rev-vdW-DF2, 0.49 (43%) in r²SCAN+rVV10, 0.33 (29%) in optB88-vdW and 0.29 (25%) in RPBE. In rev-vdW-DF2, all of them were too strong. RPBE's error is mostly that of NH₃ and two alkanes, which it binds too weakly or not at all. In rev-vdW-DF2, 7 differences between them of over 0.2 eV (0.61 on average) were 25% off, and 100% had the right sign. So rev-vdW-DF2 missed our pass mark (0.2 eV and 25%, with differences under 50% off and 85% right in sign). Trends between faces are barely tested. No measured case had a halogen, a precursor or a large ligand, or was on Mo or a compound.", "In all 26 whole reactions that were checked against tabulated enthalpies (of metal halides, carbonyls and RuO₄), all four methods put the way from the gaseous precursor to the film too far uphill, by a mean 1.6 to 1.9 eV a molecule (47% to 57% of the mean size). Their spread doesn't show this error, and how it's shared among the steps is unknown.", "That check is of clean faces. Among spectators only two values were checked, water's binding among O on Ru and CO's barrier to burning among O on Rh (with 0.44 of a layer, against the measured 0.5), and the mean absolute error was 0.18 eV (20% of the mean size) in rev-vdW-DF2, 0.33 (37%) in r²SCAN+rVV10, 0.18 (21%) in optB88-vdW and 0.27 (30%) in RPBE. These are too few for a pass.", "A lower arrangement may exist. A fragment that is no step's reactant has seldom had such a start.", "Of 161 random states and tops on covered faces, a search twice as long from another seed found one lower by over 0.1 eV for 29 (18%), by 1.12 eV at most, and only a higher one for 25. It found one for 1 of the 2 that had none.", "In 14 random cases with no spin in the narrower cells, VASP's r²SCAN+rVV10 gave the saddles' heights over their two ends within 0.008 eV of this program's on average (1.0% of their mean size), and 0.04 eV at worst."], "search": "The learned potential PET-MAD relaxed 112 starts, and then 64 changes to the lowest. The starts brought the free molecule down onto the layer, and as that could bond its centre to the surface, 48 more were docked. Another learned potential relaxed the lowest again, with more starts. DFT relaxed 5 of the proposed structures.", "reaction": "AlH(CH3)2(g) → AlH(CH3)2*", "its_energy_eV": {"covered": {"rev-vdW-DF2": -3.34, "r²SCAN+rVV10": -3.77, "optB88-vdW": -3.3, "RPBE": -2.41, "range": "1.36 eV, 42% of their mean size (0.47 eV without RPBE)", "signs": "agree"}}, "in_rev-vdW-DF2": {"bonded": "Al to 3 Ir; C to 1 Ir; H to 1 Ir", "bonds_to_the_slab_Å": {"Al1–Ir(l)": [2.44, 2.51, 2.52], "C2–Ir(l)": [2.12], "H10–Ir(l)": [1.65]}, "own_bonds_Å": {"Al1–C6": 1.95, "Al1–H10": 1.89}, "bader_charge_e": 1.0, "bader_charges_e": {"Al1": 2.17, "C2": -0.22, "C6": -0.72}, "work_function_eV": {"the_layer_alone": 5.6, "with_it": 4.92}, "wavenumbers_cm-1": "70 73 100 101 163 168 194 202 285 442 473 647 655 669 729 763 905 1176 1216 1371 1392 1396 1404 1874 2842 2906 2938 2973 3018 3021", "structure_Å": "Al1 0.00 0.00 4.15; C2 0.37 2.55 4.47; H3 1.18 2.07 5.05; H4 -0.58 2.47 5.02; H5 0.63 3.63 4.45; C6 -0.38 -0.36 6.03; H7 0.42 0.00 6.69; H8 -1.32 0.12 6.34; H9 -0.49 -1.44 6.18; H10 1.80 -0.52 3.90; Ir(l) -1.20 -0.47 2.08; Ir(l) 0.18 1.88 2.48; Ir(l) 1.56 -0.57 2.27"}, "notes": ["So that value says nothing of the layer's effect, and isn't given."], "doubts": ["Some of these results are doubtful; see the notes after them."], "notes_on_the_results": {"doubts": ["AlH(CH3)2* has a pose 0.18 eV lower in rev-vdW-DF2 that counts as broken, though its Al–H distance is only 2.24 Å, so its energy depends on where a bond is taken to end.", "AlH(CH3)2* is 0.22 eV higher in rev-vdW-DF2 in the lowest pose found with no bond past the usual limit.", "In rev-vdW-DF2 2 of 5 starts of AlH(CH3)2* didn't stay as they were. The lowest of those became Al(CH3)2* + H*, 0.18 eV below the given state, which may be short-lived.", "On PET-MAD 107 of 112 starts of AlH(CH3)2* broke up, so it may split as it lands. Its state is only the lowest that stayed whole."]}, "run_times": ["a search for a fragment's layers with the learned potential PET-MAD (84 atoms): 1,103 s on 16 vCPUs (AMD EPYC).", "anneals by molecular dynamics, and relaxations with a learned potential, and not DFT (80 atoms): 140 s on one shared H100.", "relaxations with a learned potential, and not DFT, 2 runs (80 to 90 atoms): 1 to 23 s each on one shared H100.", "rev-vdW-DF2 relaxation of a slab in our DFT code, 8 runs (80 to 90 atoms): 116 to 420 s each on 16 vCPUs (AMD EPYC, Intel Xeon).", "rev-vdW-DF2 single point on a slab in our DFT code, with a search for lower electronic states, 4 runs (80 to 90 atoms): 33 to 814 s each on 16 vCPUs (AMD EPYC, Intel Xeon).", "a search for a fragment's poses with the learned potential PET-MAD (90 atoms): 1,167 s on 16 vCPUs (Intel Xeon).", "r²SCAN+rVV10 single point on a slab in our DFT code, with a search for lower electronic states, 2 runs (80 to 90 atoms): 146 to 196 s each on 16 vCPUs (AMD EPYC, Intel Xeon).", "optB88-vdW single point on a slab in our DFT code, with a search for lower electronic states, 2 runs (80 to 90 atoms): 65 to 67 s each on 16 vCPUs (AMD EPYC, Intel Xeon).", "RPBE single point on a slab in our DFT code, with a search for lower electronic states, 2 runs (80 to 90 atoms): 55 to 167 s each on 16 vCPUs (Intel Xeon).", "rev-vdW-DF2 force constants of an adsorbate by finite differences in our DFT code, 2 runs (90 atoms): 472 to 674 s each on 16 vCPUs (AMD EPYC, Intel Xeon)."]}